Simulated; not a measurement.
{"formula": "K3SmTb2O6", "space_group": "C2/m", "property": "band gap", "method": {"name": "HSE06, without phonons or spin–orbit coupling", "program": "our DFT code", "known_error": "In our tests on crystals other than halides to which it gave 4 to 6 eV, HSE06 missed 14 measured band gaps by 0.4 eV on average, nearly always too narrow, and 28 edges of absorption by as much, either way."}, "notes": ["Real 4f levels can lie within the gap, and absorb light below it.", "Coordinates of k are in the reciprocal axes of the conventional cell.", "The remaining notes are on the crystal's structure and ground state.", "Sm and Tb are calculated as trivalent, with their 4f electrons held in the core, so those moments and levels are left out. Their PAW files are pslibrary's, regenerated with an added f projector that was set by agreement with VASP."], "values": {"band_gap_eV": 5.39, "gap_type": "indirect", "valence_top_at": "Γ", "conduction_bottom_at": "zone-boundary point k = (0, 1, 0)", "least_direct_gap_eV": 5.51, "least_direct_gap_at": "zone-boundary point k = (0.5, 0.5, −0.5)"}, "structure": {"cell": {"a": 6.07, "b": 10.513, "c": 6.531, "beta": 108.04}, "sites": [["K", "2a", 0, 0, 0], ["K", "4g", 0, 0.3326, 0], ["Sm", "2d", 0, 0.5, 0.5], ["Tb", "4h", 0, 0.1666, 0.5], ["O", "4i", 0.2241, 0, 0.6885], ["O", "8j", 0.2321, 0.3307, 0.6883]], "relaxed_in": "r²SCAN", "starting_structure": "a calculated one from the Alexandria database"}, "ground_state": {"method": "r²SCAN", "program": "our DFT code", "energy_above_hull_meV_per_atom": 2, "band_gap_eV": 4.35, "magnetic_order_without_4f_moments": "none"}, "notes_on_the_results": {"notes": ["The remaining notes are on the crystal's structure and ground state.", "Sm's empty 4f level may really lie below the conduction band, and narrow the gap. Tb's filled 4f level can really lie above the anions' bands, and narrow the gap greatly. Tb₂O₃'s measured optical gap is 3.8 eV (quoted by Gillen et al., arXiv:1208.0503), while in our test HSE06 gave 5.1 with Tb's 4f shell frozen."]}, "run_times": {"this_property": ["Our DFT code, HSE06 single point with band energies (12 atoms, 3×3×3 k-mesh, bands at 7 k-points): 2.1 min on 16 vCPUs (Intel Xeon)."]}}